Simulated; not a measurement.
{"formula": "Ag3AsS3", "space_group": "R3c", "property": "phonon spectrum", "method": {"name": "harmonic phonons by finite displacements in r²SCAN", "program": "Our DFT code for the forces and phonopy 4.13 for the interpolation, with our own scripts for the force constants and sums", "known_error": "In our tests of r²SCAN, 11 of 136 crystals with a measured structure had an imaginary mode, and in 7 crystals whose lowest mode was at 20i to 73i cm⁻¹, VASP's lay within 9 cm⁻¹ of it."}, "notes": ["The LO–TO splitting is from Born charges and ε∞ found by perturbation theory in our DFT code with r²SCAN.", "The zone's boundary is listed only where a wave doubles the cell.", "A negative frequency is an imaginary one.", "Wavevectors q are in the reciprocal axes of the conventional cell. After ≡ comes the shortest equivalent one.", "The remaining notes are on the crystal's structure and ground state.", "r²SCAN puts Cu's and Ag's filled d levels too high, so such a compound's gap is typically 0.6 to 1.1 eV too narrow, and can close."], "caution": "Some of these results are doubtful; see the notes after them.", "values": {"has_imaginary_modes": true, "most_imaginary_frequency_cm-1": -18, "most_imaginary_at": "q = (1/3, 1/3, 0)", "highest_frequency_cm-1": 363, "optical_frequencies_at_gamma_cm-1": [9, 9, 17, 32, 32, 32, 39, 39, 41, 44, 44, 44, 57, 64, 64, 103, 103, 122, 122, 145, 153, 192, 231, 231, 232, 232, 232, 261, 261, 274, 274, 277, 278, 322, 322, 333, 333, 356, 363], "frequencies_at_zone_boundary_cm-1": {"q = (0, 1/2, 1) ≡ (1/2, 1/2, 0)": [-6, 16, 18, 24, 26, 28, 30, 31, 34, 38, 40, 41, 48, 52, 63, 64, 68, 73, 100, 107, 114, 119, 132, 134, 206, 212, 229, 232, 238, 245, 260, 266, 268, 272, 280, 282, 321, 325, 328, 335, 362, 362], "q = (1/2, 0, 1/2)": [5, 5, 24, 24, 28, 28, 30, 30, 34, 34, 37, 37, 47, 47, 55, 55, 68, 68, 106, 106, 118, 118, 139, 139, 214, 214, 221, 221, 246, 246, 258, 258, 276, 276, 280, 280, 324, 324, 332, 332, 362, 362], "q = (0, 0, 3/2) ≡ (0, 1, 1/2)": [18, 18, 18, 18, 23, 23, 38, 38, 38, 38, 41, 41, 60, 60, 60, 60, 77, 77, 114, 114, 114, 114, 114, 114, 218, 218, 218, 218, 248, 248, 269, 269, 269, 269, 274, 274, 327, 327, 327, 327, 362, 362]}, "dispersion_cm-1": {"(ζ, 0, 0)": {"ζ = 0": [0, 0, 0, 9, 16, 17, 32, 32, 32, 39, 40, 41, 43, 44, 48, 57, 64, 64, 103, 104, 122, 122, 145, 153, 192, 231, 231, 232, 232, 233, 261, 270, 274, 274, 277, 278, 322, 331, 333, 343, 356, 363], "ζ = 1/2*": [-19, 10, 20, 23, 27, 28, 30, 31, 34, 36, 40, 41, 49, 50, 55, 60, 64, 66, 106, 108, 116, 118, 136, 142, 207, 211, 229, 231, 237, 243, 261, 267, 272, 272, 277, 282, 323, 328, 329, 337, 360, 363], "ζ = 3/4*": [-14, 12, 22, 25, 27, 28, 30, 31, 37, 37, 39, 41, 52, 53, 59, 62, 67, 71, 103, 106, 118, 119, 130, 133, 208, 210, 231, 232, 238, 241, 259, 262, 274, 275, 277, 282, 323, 325, 329, 334, 361, 362], "ζ = 3/2": [-6, 16, 18, 24, 26, 28, 30, 31, 34, 38, 40, 41, 48, 52, 63, 64, 68, 73, 100, 107, 114, 119, 132, 134, 206, 212, 229, 232, 238, 245, 260, 266, 268, 272, 280, 282, 321, 325, 328, 335, 362, 362]}, "(ζ, ζ, 0)": {"ζ = 0": [0, 0, 0, 9, 16, 17, 32, 32, 32, 39, 40, 41, 43, 44, 48, 57, 64, 64, 103, 104, 122, 122, 145, 153, 192, 231, 231, 232, 232, 233, 261, 270, 274, 274, 277, 278, 322, 331, 333, 343, 356, 363], "ζ = 1/3": [-18, 11, 22, 25, 28, 29, 31, 31, 33, 38, 38, 42, 47, 52, 57, 62, 66, 69, 104, 110, 111, 119, 133, 141, 206, 212, 227, 232, 238, 244, 262, 267, 269, 272, 277, 283, 323, 325, 330, 336, 361, 363], "ζ = 1/2": [-6, 16, 18, 24, 26, 28, 30, 31, 34, 38, 40, 41, 48, 52, 63, 64, 68, 73, 100, 107, 114, 119, 132, 134, 206, 212, 229, 232, 238, 245, 260, 266, 268, 272, 280, 282, 321, 325, 328, 335, 362, 362]}, "(0, 0, ζ)": {"ζ = 0": [0, 0, 0, 9, 9, 17, 32, 32, 34, 39, 39, 41, 44, 44, 49, 57, 64, 64, 103, 103, 122, 122, 145, 153, 192, 231, 231, 232, 232, 232, 261, 261, 274, 274, 278, 283, 322, 322, 333, 333, 361, 363], "ζ = 1/8*": [-6, -6, 11, 14, 14, 17, 32, 32, 34, 38, 38, 41, 44, 44, 49, 58, 64, 64, 103, 103, 122, 122, 144, 152, 193, 227, 227, 232, 235, 235, 261, 261, 274, 274, 278, 283, 322, 322, 333, 333, 361, 363], "ζ = 3/4*": [11, 14, 14, 28, 28, 31, 31, 31, 36, 36, 37, 39, 52, 52, 58, 62, 62, 66, 101, 101, 126, 126, 130, 134, 210, 210, 220, 239, 242, 242, 254, 254, 279, 279, 279, 281, 323, 323, 333, 333, 362, 362], "ζ = 3/2": [18, 18, 18, 18, 23, 23, 38, 38, 38, 38, 41, 41, 60, 60, 60, 60, 77, 77, 114, 114, 114, 114, 114, 114, 218, 218, 218, 218, 248, 248, 269, 269, 269, 269, 274, 274, 327, 327, 327, 327, 362, 362]}}, "density_of_states": {"bin_width_cm-1": 20, "percent_of_modes": [5, 20, 10, 6, 1, 8, 5, 1, 0, 0, 5, 5, 5, 11, 2, 0, 9, 0, 4], "percent_imaginary": 2.1}, "mean_frequency_cm-1": null, "zero_point_energy_meV_per_atom": null, "vibrational_entropy_J_per_K_mol_atoms": null, "isochoric_heat_capacity_J_per_K_mol_atoms": null}, "structure": {"cell": {"a": 10.733, "c": 9.138}, "sites": [["Ag", "18b", -0.0374, 0.3757, 0], ["As", "6a", 0, 0, 0.3829], ["S", "18b", 0.1159, 0.2155, 0.5026]], "relaxed_in": "r²SCAN", "starting_structure": "a calculated one from the Materials Project"}, "measured": ["The measured standard entropy is 43.39 J/(K·mol of atoms), at 298 K (assessed by Robie and Hemingway, U.S. Geological Survey Bulletin 2131, 1995).", "The measured highest infrared-active phonon that isn't an LO mode is 364 cm⁻¹, at liquid-nitrogen temperature, by infrared spectroscopy, on a powder in a CsI pellet (Soptrajanov et al., Neues Jahrbuch für Mineralogie, Abhandlungen, 1993).", "A measured entropy includes any share of the spins and of the conduction electrons, and what expansion adds, which a value at a fixed volume leaves out.", "A measured frequency includes anharmonicity, which a harmonic one leaves out, and a mode that the measurement doesn't see can lie higher."], "ground_state": {"method": "r²SCAN", "program": "our DFT code", "energy_above_hull_meV_per_atom": 0, "magnetic_order": "none"}, "notes_on_the_results": {"notes": ["The force constants are from frozen waves at 4 distinct wavevectors, on a superlattice that is at least 13 Å across. One more wave was calculated, where the interpolation was imaginary.", "There are imaginary modes at 2 of the 5 wavevectors that were calculated. The lowest calculated mode is 18i cm⁻¹ at q = (1/3, 1/3, 0). It has 86% of its kinetic energy on Ag. Ag moves furthest. So the crystal would probably distort at 0 K, unless zero-point motion prevents it. Heat can make such a structure stable, which harmonic phonons can't show.", "The optical frequencies at Γ are without the shift of the longitudinal modes, which takes none above the highest.", "The sums over the modes don't count as values, since they need every mode to be real. With every imaginary mode, which is 2.1% of all, taken as a real one of the same size, the sums over the zone give a mean frequency of 153 cm⁻¹, a zero-point energy of 28.5 meV per atom, and at 298 K an entropy of 44.3 and a heat capacity of 23.3 J/(K·mol of atoms). The lowest gap in the spectrum runs from 78 to 97 cm⁻¹.", "The dispersion's lines are in the reciprocal axes of the conventional cell, and run from Γ up to the wave that doubles the primitive cell. A point with * is interpolated, which is least sure for the lowest branches, and can make a real mode imaginary. At ζ = 0 the longitudinal modes have their shift for that direction. A mode with * that lies below the lowest calculated one may be the interpolation's own error. Here the interpolation may well make the lowest modes too soft.", "The remaining notes are on the crystal's structure and ground state.", "The crystal's relaxation moved far from the starting structure."]}, "run_times": {"this_property": ["Our DFT code, r²SCAN single point, 2 runs (14 atoms): 35 s (120 k-points) and 38 s (128 k-points) on 4 vCPUs (AMD EPYC).", "Our DFT code, r²SCAN single point, 106 runs: from 18 s (14 atoms, 128 k-points) to 3.3 min (42 atoms, 40 k-points) on 16 vCPUs (AMD EPYC), summing to 2.3 h.", "Our DFT code, r²SCAN DFPT permittivity and Born charges with their ground state (14 atoms, 54 k-points, further k-points of its own for the field's response): 31 s on 16 vCPUs (AMD EPYC).", "phonopy, phonon spectrum and thermal properties from given force constants (14 atoms): 4 s on 4 vCPUs (Intel Xeon).", "phonopy, phonon density of states from given force constants (14 atoms): 2 s on 4 vCPUs (Intel Xeon).", "phonopy, phonon dispersion from given force constants (14 atoms): 2 s on 4 vCPUs (Intel Xeon).", "Together these used 36 vCPU-hours."]}}